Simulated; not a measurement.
{"formula": "Sc5Rh4Ir", "space_group": "P4/mmm", "property": "plasma frequency and Fermi velocity", "method": {"name": "r²SCAN", "program": "The DFT code and BoltzTraP2 26.3.1", "known_error": "In our tests on 28 metals, its plasma frequencies missed the measured ones by 13% in the median and were mostly too high, most of all in the magnets Fe and FeSn, at 1.7 and 2.6 times the measured."}, "notes": ["The sums over the Fermi surface are at 300 K, without spin–orbit coupling. The plasma frequency is Drude's, unscreened. All electrons are taken to have one mean free path λ, which isn't calculated. Correlations that make electrons heavier are left out."], "caution": "Some of these results are doubtful; see the notes after them.", "structure": {"cell": {"a": 3.208, "c": 16.067}, "sites": [["Sc", "1a", 0, 0, 0], ["Sc", "2g", 0, 0, 0.1996], ["Sc", "2g", 0, 0, 0.3995], ["Rh", "2h", 0.5, 0.5, 0.0998], ["Rh", "2h", 0.5, 0.5, 0.299], ["Ir", "1d", 0.5, 0.5, 0.5]], "relaxed_in": "r²SCAN", "starting_structure": "a calculated one from the Alexandria database"}, "values": {"plasma_frequency_eV": 3.87, "rms_fermi_velocity_1e5_m_per_s": 6.16, "resistivity_times_mean_free_path_1e-16_ohm_m2": 22.1, "lowest_plasma_frequency_eV": 3.71, "highest_plasma_frequency_eV": 4.16, "resistivity_times_mean_free_path_along_best_axis_1e-16_ohm_m2": 20.1, "resistivity_times_mean_free_path_along_worst_axis_1e-16_ohm_m2": 23.2}, "ground_state": {"method": "r²SCAN", "program": "dft", "energy_above_hull_meV_per_atom": 4, "magnetic_order": "none"}, "notes_on_the_results": {"notes": ["The plasma frequency is 3.71 eV in the ab plane and 4.16 along c, with a root mean square of 3.87. On their own k-mesh, these sums have 0.25 states per eV and atom at the Fermi level.", "The resistivity times λ is 23.2 × 10⁻¹⁶ Ω m² in the ab plane and 20.1 along c, with a harmonic mean of 22.1.", "A check of the slopes at some points suggests that the interpolation makes the plasma frequency about 4% too low."]}, "run_times": {"this_property": ["r²SCAN single point with band energies (10 atoms, 288 k-points, bands at 57 k-points): 18 s on 4 vCPUs (AMD EPYC).", "r²SCAN single point with band energies, 30 runs (10 atoms, 288 k-points): from 9 s (bands at 132 k-points) to 27 s (bands at 1,072 k-points) on 16 vCPUs (AMD EPYC), summing to 11 min.", "BoltzTraP2, band interpolation and Boltzmann transport, 5 runs (10 atoms, 10 bands): from 8 s (57 irreducible k-points) to 41 s (1,995 irreducible k-points) on 4 vCPUs (AMD EPYC), summing to 93 s.", "BoltzTraP2, band interpolation and Boltzmann transport, 2 runs (10 atoms, 10 bands): 2.4 min (5,580 irreducible k-points) and 21 min (15,015 irreducible k-points) on 32 vCPUs.", "Together these used 15 vCPU-hours."]}}